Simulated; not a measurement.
{"property": "binding of a point defect to a dislocation", "host": "Ge", "host_structure": "diamond-cubic", "dislocation": "Lomer edge dislocation", "burgers_vector": "1/2⟨110⟩, 4.02 Å long", "line": "⟨110⟩", "glide_plane": "{001}", "form": "5/7 ring (rings as seen along the line)", "defect": "interstitial Ti", "series": ["Interstitials at the Lomer edge dislocation in Ge, by defect", "Interstitial Ti at the dislocations of Ge, by dislocation", "Interstitial Ti at the Lomer edge dislocation in diamond-cubic elements, by host"], "definition": "The defect's energy in the perfect crystal less that at its best place found at the core, each over the same cell without it, so that a positive value means attraction. The defect is defined by the atoms added and removed, and may take any shape. The main value has the Fermi level 12% of the way up each method's own gap, which is about as near to the middle as the clean cores stay neutral in HSE06, and on each side the charge that HSE06 makes stable there, among those found. The cores' own bands keep their filling.", "cell": "A periodic cell of 560 atoms, 16.1 Å long along the line, has two straight dislocations of opposite sign. Each lies 20 Å from the nearest other, and the cell was strained to cancel its mean stress, except along the line. One dislocation takes the defect.", "method": "Plane-wave PAW DFT in our DFT code, at 0 K, with no vibrations or spin–orbit coupling. Every run has a cutoff of 330 eV (the middle of its fade, and below the program's default for many elements), with our DFT code's larger frozen core for Ge, and Gaussian smearing of 0.01 eV. r²SCAN relaxed the structures, at its own lattice. The values in HSE06 and a dielectric-dependent r²SCAN hybrid (5.6% exact exchange, which is 1/ε∞ in r²SCAN) are single points on those. Each supercell's energy follows our DFT code's search for lower electronic states, magnetic ones included. The reference is a perfect supercell of 576 atoms with the same length along the line. Forces are under 0.02 eV/Å, at the k-point (¼, ¼, ¼). Charged cells have Kumagai and Oba's correction, with r²SCAN's static permittivity (a mean of 17.7), and the two cells are aligned by the potential at the atoms farthest from the cores. A charge counts only where our own test finds its carriers bound to the defect, and not spread through the cell or along a core. A carrier that only a hybrid's own relaxation would trap is missed.", "search": "At the core the learned potential PET-MAD made 96 relaxations, from unlike hollows and other places and from random leaps. At each charge of the main search another learned potential relaxed 76 starts. In 240 more in all, the interstitial had changed places with a near atom. DFT relaxed 29 structures: the lowest of those, and at other charges its own lowest, and some for their likeness to the crystal's best. The perfect crystal was searched likewise, with 3 in DFT.", "known_errors": "This kind of calculation missed its small check against measurements. In Si, r²SCAN binds neutral O 44% and neutral B 90% more strongly than measured, and neutral Au 53% more weakly, though measurements average over sites. A weaker check of sites, mostly against images of nitride alloys, passed with 9 of 10: in eight cases in GaN, AlN and diamond (four from one experiment) r²SCAN puts the solute on the observed side of the core, as its size alone would, and in GaN it picks the dislocation that gathers more Al, but not the one that gathers more Mg. Binding energies in other hosts, and the charge levels, are unchecked. In 15 repeats, a cell with 1.8 times the atoms changed r²SCAN's binding by 0.025 eV (3%) on average, and by up to 0.08 eV (20%) for a charged dopant in GaAs. In 5, a longer line changed it by 0.016 eV (1%) on average. In 29 random cases, two searches from different seeds, one twice as wide and neither with exchanges of atoms, gave main values within 0.05 eV in 25. For a vacancy and an interstitial in SiC they differed by 0.6 and 0.7 eV (19 and 66%). In 6 cases the energy at some charge differed by over 0.1 eV, so the other charges and the levels are less sure. On 67 bindings in 14 semiconductors, r²SCAN in VASP differed by 0.024 eV (2%) on average, and at most by 0.18 eV (43%), for Cu in InP. That leaves out five in which VASP ended in another spin state, and those in which it gave no value. In 58 tests of r²SCAN, PBEsol and RPBE on small cells, these settings gave forces within 0.5% of those at 600 eV with the default cores.", "doubts": ["Some of these results are doubtful; see the notes after them."], "charge": {"at_the_core": 1, "in_the_perfect_crystal": 2}, "binding_energy_eV": {"r²SCAN": 0.73, "HSE06": 0.44, "dielectric-dependent r²SCAN hybrid": 0.63}, "by_charge": {"+2": {"r²SCAN at the core": "10 Ge at 2.56–2.98 Å, 2.0 μB, and metastable, as freeing carriers to a band gains 0.49 eV", "r²SCAN in the perfect crystal": "10 Ge at 2.57–2.95 Å, 2.0 μB"}, "+1": {"r²SCAN at the core": "7 Ge at 2.64–3.17 Å, 1.0 μB", "r²SCAN in the perfect crystal": "10 Ge at 2.57–2.90 Å, 3.0 μB", "binding_eV": {"r²SCAN": 0.67, "HSE06": 0.52}}, "0": {"r²SCAN at the core": "8 Ge at 2.49–2.98 Å, 0.0 μB", "r²SCAN in the perfect crystal": "leaves electrons in a band"}, "−1": {"r²SCAN at the core": "9 Ge at 2.54–3.09 Å, 1.0 μB", "r²SCAN in the perfect crystal": "not calculated"}, "−2": {"r²SCAN at the core": "7 Ge at 2.50–3.12 Å, 0.0 μB, but not stable while the clean core is neutral, so the core itself may hold these carriers", "r²SCAN in the perfect crystal": "not calculated"}}, "charge_levels": {"about": "Transitions between the charges that count, in eV above the perfect crystal's valence edge, so with no shallow, hydrogen-like ones. HSE06 has only the charges that r²SCAN makes stable in or near its gap, at the core or in the crystal. The core's are given only within the window in which the clean core stays neutral, as judged by the clean array's bands and by opening a bond to trap two carriers.", "HSE06": {"crystal's_gap": 0.77, "in_the_perfect_crystal": {"+2/+1": 0.18}, "window": [0.05, 0.14], "at_the_core": "none found", "binding_eV_with_the_Fermi_level_at_the_window's_ends": [0.4, 0.49]}}, "by_place": {"about": "r²SCAN's binding at each unlike place that it relaxed, with the charge +1 there and in the perfect crystal. It leaves out 3 where the defect didn't hold that charge or the other dislocation changed, which may be lower. ", "columns": ["x from the core's middle (Å)", "y", "the clean site's volume (% over the crystal's)", "nearest atoms", "binding (eV)"], "rows": [[0.7, -1.5, 13.9, "7 Ge at 2.64–3.17 Å, with 1 μB, for 3 in the crystal", 0.67], [3.3, 0.9, 3.5, "9 Ge at 2.54–3.14 Å, with 1 μB, for 3 in the crystal"], [0.0, -1.4, 12.9, "9 Ge at 2.58–3.16 Å", 0.53], [-2.2, -3.0, 11.0, "10 Ge at 2.55–3.04 Å", 0.38], [0.0, -7.5, 8.2, "10 Ge at 2.61–3.09 Å", 0.18]]}, "structures_in_r²SCAN": {"about": "Of the main states. Atoms are given in Å from the guest, with z along the line, and at the core y normal to {001}. The crystal's nearest neighbours are 2.46 Å apart. An interstitial's clean site is the six nearest atoms of the clean cell. A Löwdin charge depends on its basis, and suits only a comparison of the two places.", "clean_core": {"period_ang": 4.02, "in_8.03_ang_of_line": {"rings_of_3_4_5_or_7_atoms": {"5": 4, "7": 4}, "atoms_without_their_four_usual_neighbours": {}}, "shortest_and_longest_bonds_ang": {"Ge–Ge": [2.37, 2.69]}, "least_and_greatest_bond_angle_deg": [97, 129]}, "at_the_core": {"ang_from_the_core's_middle": 1.6, "side": "away from the extra half-plane (stretched)", "clean_site's_Voronoi_volume_percent_over_the_crystal's": 13.9, "electron's_potential_energy_at_the_clean_site_over_the_far_atoms'_eV": -0.19, "nearest_atoms": "7 Ge at 2.64–3.17 Å", "host_atoms_that_moved_over_0.3_bonds": 0, "Lowdin_charge_e": 0.85, "moment_added_to_the_cell_muB": 1.0, "guest's_Hirshfeld_moment_muB": 0.93, "charge_correction_eV": 0.03, "atoms": ["Ti 0.00 0.00 0.00", "Ge -0.99 -1.46 -1.97", "Ge -0.99 -1.46 1.98", "Ge 1.89 -0.04 -1.93", "Ge 1.89 -0.04 1.93", "Ge 2.45 1.42 0.00", "Ge 0.54 3.01 0.00", "Ge -0.86 -3.05 0.01", "Ge -2.02 3.05 0.01", "Ge -3.63 1.23 0.01", "Ge -3.29 -0.20 -2.00", "Ge -3.29 -0.20 2.02"]}, "in_the_perfect_crystal": {"nearest_atoms": "10 Ge at 2.57–2.95 Å", "host_atoms_that_moved_over_0.3_bonds": 0, "Lowdin_charge_e": 0.72, "moment_added_to_the_cell_muB": 2.0, "guest's_Hirshfeld_moment_muB": 1.31, "charge_correction_eV": 0.17, "atoms": ["Ti 0.00 0.00 0.00", "Ge 1.20 -0.93 -2.08", "Ge 1.20 -0.93 2.08", "Ge -2.40 -0.93 0.00", "Ge -0.01 2.61 0.00", "Ge 1.16 1.65 -2.02", "Ge 1.16 1.65 2.02", "Ge -2.33 1.65 0.00", "Ge 2.38 -1.73 0.00", "Ge -1.19 -1.73 -2.06", "Ge -1.19 -1.73 2.07"]}}, "notes_on_the_results": {"doubts": ["In r²SCAN the clean cell would itself take up charge at that Fermi level, so the neutral line isn't the true reference there.", "Our DFT code warned of gap_may_close in HSE06 and the dielectric-dependent r²SCAN hybrid.", "So whatever happens over about 5 Å from a core may owe more to the cell than to a lone dislocation."]}, "run_times": ["r²SCAN relaxation of the host alone in the dipole's cell, with a search for lower electronic states, in our DFT code (560 atoms): 370 s on 32 vCPUs (AMD EPYC).", "a search of a defect's sites and shapes, with the learned potential PET-MAD, 2 runs (560 to 576 atoms): 280 to 309 s each on 16 vCPUs (AMD EPYC, Intel Xeon).", "r²SCAN relaxation of the defect in the dipole's cell, with a search for lower electronic states, in our DFT code, 29 runs (561 atoms): 48 to 194 s each on one H100.", "relaxations with a learned potential, and not DFT, 14 runs (561 to 577 atoms): 2 to 19 s each on one shared H100.", "r²SCAN relaxation of the host after the guest has left, in the dipole's cell, with a search for lower electronic states, in our DFT code (560 atoms): 29 s on one H100.", "HSE06 single point of the defect in the dipole's cell, with a search for lower electronic states, in our DFT code, 5 runs (561 atoms): 80 to 141 s each on one H100.", "HSE06 single point of the host alone in the dipole's cell, with a search for lower electronic states, in our DFT code (560 atoms): 45 s on one H200.", "r²SCAN relaxation of carriers that the clean core traps, in the dipole's cell, with a search for lower electronic states, in our DFT code, 2 runs (560 atoms): 383 to 656 s each on 32 vCPUs (AMD EPYC).", "dielectric-dependent r²SCAN hybrid single point of the defect in the dipole's cell, with a search for lower electronic states, in our DFT code (561 atoms): 85 s on one H100.", "dielectric-dependent r²SCAN hybrid single point of the host alone in the dipole's cell, with a search for lower electronic states, in our DFT code (560 atoms): 55 s on one H200.", "r²SCAN relaxation of the host alone in the perfect supercell, with a search for lower electronic states, in our DFT code (576 atoms): 359 s on 32 vCPUs (AMD EPYC).", "r²SCAN relaxation of the defect in the perfect supercell, with a search for lower electronic states, in our DFT code, 3 runs (577 atoms): 46 to 90 s each on one H100.", "HSE06 single point of the defect in the perfect supercell, with a search for lower electronic states, in our DFT code, 2 runs (577 atoms): 62 to 258 s each on one H100.", "HSE06 single point of the host alone in the perfect supercell, with a search for lower electronic states, in our DFT code (576 atoms): 46 s on one H200.", "dielectric-dependent r²SCAN hybrid single point of the defect in the perfect supercell, with a search for lower electronic states, in our DFT code (577 atoms): 148 s on one H100.", "dielectric-dependent r²SCAN hybrid single point of the host alone in the perfect supercell, with a search for lower electronic states, in our DFT code (576 atoms): 62 s on one H200."]}